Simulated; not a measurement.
{"formula": "Na3Tl3NiBr8", "space_group": "R-3m", "property": "Bader charges", "method": {"name": "r²SCAN+U+rVV10 (U = 2.4 eV on Ni), with Bader's analysis of the density", "program": "our DFT code", "known_error": "In our tests on over 100 crystals, our DFT code's and VASP's mean charges of an element differed by 0.01 e in the median, and by about 0.3 e at most, in perchlorates, where our DFT code's match a calculation with all the electrons."}, "notes": ["Sites are numbered by element in the order of the structure's list, and are given only where an element's atoms differ by 0.05 e or more.", "A Bader charge is not an oxidation state: in a salt it's usually smaller, and in an alloy it also counts how the atoms share the space.", "Our own script averages the atoms' charges, and gives any maximum of the density on a bond between two like atoms of a non-metal or metalloid to those atoms.", "The values leave out spin–orbit coupling.", "The remaining notes are on the crystal's structure and ground state.", "In our tests on five chlorides and bromides, the gap in r²SCAN with a U was up to 1.5 eV too narrow.", "r²SCAN+U+rVV10 can choose the wrong magnetic order, or give one to a crystal that really has none."], "structure": {"cell": {"a": 8.373, "c": 23.021}, "sites": [["Na", "9d", 0.5, 0, 0.5], ["Tl", "9e", 0.5, 0, 0], ["Ni", "3b", 0, 0, 0.5], ["Br", "6c", 0, 0, 0.2377], ["Br", "18h", 0.1486, 0.8514, 0.5643]], "relaxed_in": "r²SCAN+U+rVV10 (U = 2.4 eV on Ni)", "starting_structure": "a calculated one from the Alexandria database"}, "values": {"mean_charges_e": {"Na": 0.87, "Tl": 0.67, "Ni": 1.06, "Br": -0.71}, "charges_of_unlike_sites_e": {"Br1": -0.77, "Br2": -0.69}, "mean_basin_volumes_Å3": {"Na": 9.6, "Tl": 32.3, "Ni": 11.7, "Br": 38.0}}, "ground_state": {"method": "r²SCAN+U+rVV10", "program": "our DFT code", "energy_above_hull_meV_per_atom": 53, "magnetic_order": "antiferromagnetic"}, "notes_on_the_results": {"notes": ["The basins leave out 5% of the cell, where the density is under 0.001 electrons per bohr³.", "The remaining notes are on the crystal's structure and ground state.", "The spins lie 8.4 Å or more apart and hardly couple, so they would be paramagnetic at all but the lowest temperatures."]}, "run_times": {"this_property": ["Our DFT code, r²SCAN+U+rVV10 single point with Bader charges (30 atoms, 54 k-points, spin-polarised): 2.0 min on 16 vCPUs (Intel Xeon)."]}}